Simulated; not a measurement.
{"formula": "BaSr2In2", "space_group": "P4/mbm", "property": "relaxed structure and formation energy", "method": {"name": "r²SCAN", "program": "dft", "known_error": "On alloys and other crystals with few anions or none in our tests, it missed measured formation enthalpies by 0.05 eV per atom and volumes by 1.5% on average. Its competing phases and elements may have used any of our builds. Put on one zero, their energies agreed within 0.13 meV per atom in nine of ten, but about one magnetic run in fifty ended in another state."}, "notes": ["A learned potential took the relaxation's first steps, and DFT finished it. No distortion of lower symmetry was looked for, except any that an order of spins or orbitals brings, so the crystal may be unstable against one.", "The hull is built from a list of measured and predicted phases of these elements, in the same method. Most of those were relaxed by a learned potential and then loosely by DFT, which in a few left the potential's cell as it was.", "The states at the Fermi level are averaged over about 0.1 eV.", "The formation energy is relative to bcc Ba, fcc Sr (ferromagnetic in r²SCAN, unlike the real metal; the moments lower that metal by about 8 meV per Sr atom) and tetragonal In.", "Our list of phases has no other structure of this formula, so none was compared."], "structure": {"cell": {"a": 9.239, "c": 4.693}, "sites": [["Ba", "2a", 0, 0, 0], ["Sr", "4h", 0.1717, 0.6717, 0.5], ["In", "4g", 0.3834, 0.8834, 0]], "relaxed_in": "r²SCAN", "before_relaxation": {"source": "a calculated one from the Alexandria database", "space_group": "P4/mbm", "cell": {"a": 9.368, "c": 4.576}, "sites": [["Ba", "2a", 0, 0, 0], ["Sr", "4h", 0.1702, 0.6702, 0.5], ["In", "4g", 0.3803, 0.8803, 0]]}}, "values": {"formation_energy_eV_per_atom": -0.427, "energy_above_hull_meV_per_atom": 63, "cohesive_energy_eV_per_atom": 2.51, "band_gap_eV": 0.0, "states_at_fermi_level_per_eV_per_atom": 0.73, "unenhanced_sommerfeld_coefficient_mJ_per_K2_per_mol_of_atoms": 1.72, "density_g_per_cm3": 4.5, "volume_Å3_per_atom": 40.06, "magnetic_order": "none", "dimensions_of_bonding": 3, "is_polar": false, "nearest_neighbours_Å": {"In–In": 3.05, "Sr–In": 3.59, "Ba–In": 3.7}, "neighbours": {"Ba": "4 In at 3.70 Å, 8 Sr at 4.15 Å and 2 Ba at 4.69 Å", "Sr": "6 In (4 at 3.59 and 2 at 3.63 Å) and 4 Ba at 4.15 Å", "In": "1 In at 3.05 Å, 6 Sr (4 at 3.59 and 2 at 3.63 Å) and 2 Ba at 3.70 Å"}, "lowest_mixture_of_other_formulas": [{"formula": "BaIn", "space_group": "Cmcm", "share_of_atoms": 0.4, "formation_energy_eV_per_atom": -0.579, "structure_is_from": "the Materials Project"}, {"formula": "Sr28In11", "space_group": "Imm2", "share_of_atoms": 0.339, "formation_energy_eV_per_atom": -0.388, "structure_is_from": "the Materials Project"}, {"formula": "Sr3In2", "space_group": "C2/c", "share_of_atoms": 0.261, "formation_energy_eV_per_atom": -0.484, "structure_is_by_analogy": true}], "energy_above_that_mixture_meV_per_atom": 63}, "notes_on_the_results": {"notes": ["No moments survive from a start with parallel spins."]}, "run_times": {"relaxation_and_ground_state": ["The learned potential PET-MAD, first guess at the structure, which DFT may not use (10 atoms): 10 s on 4 vCPUs (Intel Xeon).", "r²SCAN single point, 3 runs (10 atoms): from 13 s (80 k-points, light settings) to 48 s (24 k-points, spin-polarised) on 4 vCPUs (AMD EPYC), summing to 93 s.", "r²SCAN relaxation, 3 runs (10 atoms): from 11 s (90 k-points, 9 steps) to 16 s (216 k-points, 6 steps) on 16 vCPUs (AMD EPYC), summing to 39 s.", "r²SCAN single point with band energies (10 atoms, 108 k-points, bands at 77 k-points): 12 s on 16 vCPUs (AMD EPYC).", "Together these used 20 vCPU-minutes."]}}